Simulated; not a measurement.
{"formula": "CuNbS3", "space_group": "Cmcm", "property": "Bader charges", "method": {"name": "r²SCAN, with Bader's analysis of the density", "program": "our DFT code", "known_error": "In our tests on over 100 crystals, our DFT code's and VASP's mean charges of an element differed by 0.01 e in the median, and by about 0.3 e at most, in perchlorates, where our DFT code's match a calculation with all the electrons."}, "notes": ["A Bader charge is not an oxidation state: in a salt it's usually smaller, and in an alloy it also counts how the atoms share the space.", "Our own script averages the atoms' charges, and gives any maximum of the density on a bond between two like atoms of a non-metal or metalloid to those atoms.", "Electrons between the atoms, as in an electride, count as an atom's unless the density has a maximum there.", "The remaining notes are on the crystal's structure and ground state.", "r²SCAN puts Cu's and Ag's filled d levels too high, so such a compound's gap is typically 0.6 to 1.1 eV too narrow, and can close."], "caution": "The crystal's structure or ground state is in some doubt; see the notes after the results.", "values": {"mean_charges_e": {"Cu": 0.61, "Nb": 1.92, "S": -0.84}, "mean_basin_volumes_Å3": {"Cu": 12.3, "Nb": 11.8, "S": 19.6}}, "structure": {"cell": {"a": 3.382, "b": 12.629, "c": 7.759}, "sites": [["Cu", "4a", 0, 0, 0], ["Nb", "4c", 0, 0.263, 0.25], ["S", "4c", 0, 0.914, 0.25], ["S", "8f", 0, 0.3389, 0.5674]], "relaxed_in": "r²SCAN", "starting_structure": "a calculated one from the Alexandria database"}, "ground_state": {"method": "r²SCAN", "program": "our DFT code", "energy_above_hull_meV_per_atom": 79, "magnetic_order": "none"}, "notes_on_the_results": {"notes": ["The remaining notes are on the crystal's structure and ground state.", "The crystal lies 79 meV per atom above another structure of this formula, one built by analogy with a form of CuTaS₃, in space group Pnma."]}, "run_times": {"this_property": ["Our DFT code, r²SCAN single point with Bader charges (10 atoms, 540 k-points): 35 s on 4 vCPUs (Intel Xeon)."]}}